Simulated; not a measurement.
{"material": "amorphous Pr₀.₉Sc₀.₁O₁.₅ on monolayer MoS₂", "family": "amorphous insulators on monolayer channels", "design": {"channel": "MoS2", "host": "Pr", "guest": "Sc", "share": 0.1, "nitrogen": 0}, "what": "one cell of amorphous Pr₀.₉Sc₀.₁O₁.₅", "formula": "Pr34Sc4O57", "method": "Quenched from the melt with the learned potential PET-MAD, which also gave the vibrations, and relaxed with its cell in r²SCAN (our DFT code). The gap with vibrations is from one snapshot, so its difference from the gap at rest is noisy. A gap is at Γ. It passes over one filled level for every 20 anions, and up to as many empty ones that are spread over fewer than ten atoms. The optical permittivity is from r²SCAN in VASP.", "check_against_measurements": {"summary": "This method failed its check, against 20 barriers for holes by photoemission on MoS₂ and WS₂ of one or more layers. A change of insulator was 1.31 eV off (root mean square), where 0.5 was allowed and predicting no change gives 1.28. The values were 1.0 eV off, and the worst, one each of TiO₂ and ZnO, 2.5 eV. Three changes of channel on silica were 0.95 eV off, against 0.57. Six conduction edges by internal photoemission were from 0.4 eV too low to 1.4 eV too high. These figures are from before hydrogen was tethered to the anions in the melt. The channel's gap, which the barrier for electrons subtracts, is unchecked, as are the density, the permittivity and the bonds.", "properties": {}}, "known_limit": "Where our DFT code holds a lanthanide's 4f shell in the core, it uses pslibrary's PAW files with an added f projector. That projector was set by agreement with VASP, so a repeat in VASP isn't wholly independent.", "caveats": ["The learned potential treated Pr as La. DFT has Pr with its 4f shell in the core, so the edges leave out any 4f levels.", "By our own rule, a cell is partly crystallised if its cations' strongest Bragg peak is over half a perfect crystal's. Glassy ones have 0.15 to 0.4 of it, and some lie between.", "The hybrid's gaps of these glasses can miss those of real films by about 2 eV either way. Silica's is 9.9 eV against a measured 8.9 (Afanas'ev and Stesmans, 2000)."], "quench_ps": 13.8, "partly_crystallised": true, "density_g_cm3": 6.172, "optical_permittivity_zz": 4.161, "gap_ev": {"r2scan": 3.723, "hse06": 4.666, "dielectric_dependent_pbe0": 5.316, "dielectric_dependent_pbe0_with_vibrations": 5.082}, "cations": {"Pr": {"anions_around": 6.441, "median_bond_angstrom": 2.441}, "Sc": {"anions_around": 5.5, "median_bond_angstrom": 2.057}}, "largest_force_left_ev_angstrom": 0.042, "structure_from_learned_potential": {"lattice_angstrom": [[11.8, 0.0, 0.0], [0.0, 11.8, 0.0], [0.0, 0.0, 11.8]], "sites_fractional": [["O", 0.6992, 0.6039, 0.5719], ["Pr", 0.8579, 0.094, 0.8572], ["O", 0.2628, 0.5662, 0.2423], ["O", 0.978, 0.7172, 0.9104], ["Pr", 0.0539, 0.329, 0.9342], ["O", 0.5033, 0.521, 0.1952], ["O", 0.4965, 0.1626, 0.025], ["O", 0.4864, 0.423, 0.9324], ["O", 0.9776, 0.4912, 0.855], ["O", 0.7287, 0.5313, 0.1298], ["O", 0.8461, 0.185, 0.366], ["O", 0.1676, 0.8392, 0.315], ["O", 0.2986, 0.1563, 0.8575], ["Pr", 0.3505, 0.9152, 0.304], ["Pr", 0.1378, 0.6406, 0.8401], ["Pr", 0.8884, 0.5666, 0.0243], ["O", 0.0914, 0.2312, 0.12], ["Pr", 0.8731, 0.1892, 0.1716], ["O", 0.0382, 0.487, 0.1183], ["O", 0.6799, 0.2736, 0.1723], ["Pr", 0.6168, 0.0993, 0.656], ["Pr", 0.097, 0.7634, 0.492], ["Pr", 0.605, 0.4304, 0.5399], ["Sc", 0.3942, 0.473, 0.3242], ["O", 0.6535, 0.0645, 0.8749], ["Sc", 0.4584, 0.1023, 0.8749], ["O", 0.2279, 0.6801, 0.0215], ["O", 0.7282, 0.4371, 0.3767], ["O", 0.6701, 0.2393, 0.5373], ["O", 0.6614, 0.8975, 0.6193], ["Pr", 0.6373, 0.845, 0.8228], ["Pr", 0.0965, 0.0356, 0.0624], ["O", 0.7377, 0.0373, 0.2199], ["Pr", 0.6402, 0.1756, 0.3459], ["O", 0.2465, 0.8101, 0.8024], ["O", 0.4791, 0.8447, 0.166], ["Pr", 0.3494, 0.2217, 0.4681], ["Pr", 0.558, 0.5733, 0.8156], ["O", 0.9056, 0.9854, 0.0236], ["O", 0.3768, 0.801, 0.4827], ["O", 0.8321, 0.0918, 0.6539], ["O", 0.4486, 0.4717, 0.6697], ["Pr", 0.8571, 0.8848, 0.26], ["Pr", 0.1162, 0.6873, 0.1929], ["O", 0.5006, 0.3323, 0.3741], ["O", 0.4878, 0.5707, 0.4383], ["Pr", 0.0767, 0.065, 0.4004], ["Pr", 0.3496, 0.6066, 0.5714], ["Pr", 0.152, 0.1184, 0.7221], ["O", 0.4551, 0.9376, 0.835], ["O", 0.7307, 0.6688, 0.8574], ["Pr", 0.3463, 0.1735, 0.1521], ["O", 0.2743, 0.4285, 0.4465], ["Pr", 0.1323, 0.3929, 0.267], ["Pr", 0.3518, 0.8971, 0.6566], ["O", 0.486, 0.077, 0.2596], ["Pr", 0.6053, 0.6942, 0.14], ["O", 0.2553, 0.2655, 0.6331], ["Pr", 0.8468, 0.5675, 0.7219], ["Pr", 0.3487, 0.8275, 0.9759], ["O", 0.4857, 0.7255, 0.6878], ["O", 0.3132, 0.3553, 0.202], ["Pr", 0.8582, 0.8959, 0.6122], ["O", 0.6975, 0.8393, 0.0285], ["Pr", 0.6459, 0.304, 0.9335], ["Sc", 0.6454, 0.4279, 0.2313], ["Pr", 0.3486, 0.518, 0.0565], ["Pr", 0.3572, 0.3425, 0.7916], ["Pr", 0.5872, 0.7486, 0.4965], ["O", 0.2846, 0.9804, 0.0986], ["O", 0.0551, 0.1213, 0.8925], ["O", 0.0263, 0.2656, 0.7025], ["O", 0.9159, 0.7446, 0.1304], ["Pr", 0.5974, 0.0019, 0.0999], ["O", 0.0725, 0.2724, 0.4337], ["O", 0.9515, 0.9037, 0.4358], ["Pr", 0.847, 0.5904, 0.4201], ["O", 0.4793, 0.6727, 0.979], ["O", 0.5233, 0.2276, 0.7805], ["O", 0.9949, 0.0332, 0.2305], ["O", 0.8318, 0.8963, 0.812], ["Pr", 0.1123, 0.4067, 0.5811], ["O", 0.9256, 0.7112, 0.5853], ["O", 0.0376, 0.619, 0.3667], ["O", 0.7198, 0.7483, 0.3425], ["O", 0.4402, 0.0707, 0.5672], ["Sc", 0.8672, 0.8301, 0.9712], ["O", 0.9104, 0.4536, 0.5608], ["O", 0.1631, 0.6017, 0.6323], ["Pr", 0.875, 0.2574, 0.5425], ["O", 0.6973, 0.4304, 0.7808], ["O", 0.2238, 0.4468, 0.8994], ["O", 0.1591, 0.969, 0.5771], ["O", 0.2598, 0.1036, 0.3333], ["O", 0.8519, 0.2626, 0.9754]]}, "structure_after_r2scan": {"lattice_angstrom": [[11.956, 0.032, -0.27], [0.032, 11.928, 0.274], [-0.27, 0.274, 11.11]], "sites_fractional": [["O", 0.7044, 0.6083, 0.5534], ["Pr", 0.856, 0.0509, 0.893], ["O", 0.2288, 0.5488, 0.222], ["O", 0.9903, 0.6791, 0.9853], ["Pr", 0.0361, 0.3083, 0.9274], ["O", 0.482, 0.548, 0.1919], ["O", 0.5194, 0.1647, 0.0249], ["O", 0.4661, 0.4124, 0.9436], ["O", 0.9585, 0.4845, 0.8655], ["O", 0.6683, 0.4794, 0.0426], ["O", 0.836, 0.1622, 0.3992], ["O", 0.1711, 0.8635, 0.2281], ["O", 0.3064, 0.1656, 0.8786], ["Pr", 0.3545, 0.9232, 0.2856], ["Pr", 0.1128, 0.6176, 0.836], ["Pr", 0.8584, 0.5309, 0.0424], ["O", 0.1454, 0.2248, 0.0942], ["Pr", 0.8749, 0.2255, 0.2011], ["O", 0.9744, 0.3961, 0.1371], ["O", 0.6842, 0.2823, 0.1919], ["Pr", 0.63, 0.1075, 0.6627], ["Pr", 0.1012, 0.7725, 0.5299], ["Pr", 0.5951, 0.4459, 0.5545], ["Sc", 0.3822, 0.4901, 0.3297], ["O", 0.649, 0.05, 0.8734], ["Sc", 0.4645, 0.1037, 0.8731], ["O", 0.2267, 0.6785, 0.9963], ["O", 0.7079, 0.5325, 0.2908], ["O", 0.6787, 0.2638, 0.5445], ["O", 0.6472, 0.9093, 0.6138], ["Pr", 0.6295, 0.8399, 0.8249], ["Pr", 0.1132, 0.0205, 0.0891], ["O", 0.738, 0.0455, 0.218], ["Pr", 0.6369, 0.171, 0.3549], ["O", 0.2584, 0.7815, 0.7365], ["O", 0.532, 0.8314, 0.2508], ["Pr", 0.3587, 0.2257, 0.4394], ["Pr", 0.5712, 0.5616, 0.8496], ["O", 0.9426, 0.917, 0.051], ["O", 0.3692, 0.8105, 0.4724], ["O", 0.8366, 0.0868, 0.6781], ["O", 0.453, 0.4836, 0.6876], ["Pr", 0.8688, 0.9036, 0.2579], ["Pr", 0.1015, 0.6951, 0.1746], ["O", 0.5126, 0.3558, 0.3708], ["O", 0.4672, 0.5851, 0.4499], ["Pr", 0.078, 0.0833, 0.4129], ["Pr", 0.356, 0.6382, 0.6066], ["Pr", 0.1611, 0.1218, 0.7367], ["O", 0.4497, 0.9471, 0.8135], ["O", 0.7479, 0.6606, 0.8843], ["Pr", 0.347, 0.1848, 0.1136], ["O", 0.2666, 0.4097, 0.4289], ["Pr", 0.1454, 0.364, 0.2448], ["Pr", 0.3659, 0.9311, 0.622], ["O", 0.4763, 0.0863, 0.2624], ["Pr", 0.6234, 0.6916, 0.1504], ["O", 0.2598, 0.2535, 0.6182], ["Pr", 0.8376, 0.5639, 0.7146], ["Pr", 0.3406, 0.8203, 0.9324], ["O", 0.5155, 0.7217, 0.6966], ["O", 0.338, 0.354, 0.1986], ["Pr", 0.8431, 0.8944, 0.6018], ["O", 0.6999, 0.848, 0.0392], ["Pr", 0.6487, 0.2983, 0.9473], ["Sc", 0.6064, 0.4302, 0.2143], ["Pr", 0.3372, 0.5175, 0.0492], ["Pr", 0.3516, 0.3471, 0.786], ["Pr", 0.5865, 0.7596, 0.4809], ["O", 0.3318, 0.9731, 0.0684], ["O", 0.0473, 0.0967, 0.8984], ["O", 0.0408, 0.2738, 0.7075], ["O", 0.847, 0.6971, 0.1673], ["Pr", 0.5894, 0.9904, 0.1142], ["O", 0.0448, 0.28, 0.4085], ["O", 0.9772, 0.9174, 0.4512], ["Pr", 0.8499, 0.6157, 0.4009], ["O", 0.4953, 0.7075, 0.9715], ["O", 0.5178, 0.2305, 0.7721], ["O", 0.9891, 0.0659, 0.2289], ["O", 0.8284, 0.8712, 0.8171], ["Pr", 0.116, 0.4065, 0.5616], ["O", 0.9544, 0.7244, 0.6438], ["O", 0.0368, 0.6699, 0.3726], ["O", 0.7681, 0.7992, 0.4104], ["O", 0.4683, 0.086, 0.5367], ["Sc", 0.859, 0.7857, 0.9822], ["O", 0.9107, 0.4611, 0.5485], ["O", 0.1694, 0.5803, 0.6318], ["Pr", 0.8734, 0.2615, 0.5638], ["O", 0.6937, 0.4329, 0.7658], ["O", 0.2064, 0.4417, 0.8936], ["O", 0.1828, 0.9934, 0.5837], ["O", 0.2478, 0.1087, 0.3139], ["O", 0.8428, 0.2346, 0.98]]}, "run_times": ["r²SCAN and HSE06 on the channel in our DFT code, 2 runs (3 to 12 atoms): 8 to 30 s each on 16 vCPUs (AMD EPYC, Intel Xeon).", "melt, quench and vibrations of the glass with PET-MAD, 6 runs (95 atoms): 1,530 to 3,794 s each on 4 vCPUs (AMD EPYC).", "r²SCAN relaxation of the glass in our DFT code, 6 runs (95 atoms): 206 to 412 s each on 16 vCPUs (AMD EPYC).", "levels of the glass in our DFT code, once with HSE06 and twice with dielectric-dependent PBE0, 6 runs (95 atoms): 290 to 715 s each on 16 vCPUs (AMD EPYC, Intel Xeon).", "melt and quench of the film with PET-MAD, 16 runs (112 atoms): 1,298 to 3,862 s each on 4 vCPUs (AMD EPYC, Intel Xeon).", "relaxation of the sheet on the film with PET-MAD and D3, 16 runs (148 atoms): 189 to 588 s each on 4 vCPUs (AMD EPYC, Intel Xeon).", "r²SCAN+rVV10 relaxation of the stack in our DFT code, 16 runs (148 atoms): 79 to 340 s each on 16 vCPUs (AMD EPYC, Intel Xeon)."]}